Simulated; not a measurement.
{"formula": "EuPd3Al2", "space_group": "P6/mmm", "property": "relaxed structure and formation energy", "method": {"name": "r²SCAN", "program": "dft", "known_error": "On alloys and other crystals with few anions or none in our tests, it missed measured formation enthalpies by 0.05 eV per atom and volumes by 1.5% on average. Its competing phases and elements may have used any of our builds. Put on one zero, their energies agreed within 0.13 meV per atom in nine of ten, but about one magnetic run in fifty ended in another state."}, "notes": ["A learned potential took the relaxation's first steps, and DFT finished it. No distortion of lower symmetry was looked for, except any that an order of spins or orbitals brings, so the crystal may be unstable against one.", "The hull is built from a list of measured and predicted phases of these elements, in the same method. Most of those were relaxed by a learned potential and then loosely by DFT, which in a few left the potential's cell as it was.", "In our tests the cohesive energies of 22 transition metals missed by 0.4 eV per atom on average, and a compound carries its elements' errors in proportion.", "The states at the Fermi level are averaged over about 0.1 eV.", "Our list of phases has no other structure of this formula, so none was compared.", "r²SCAN puts Eu's filled 4f levels too high, which narrows the gap of a compound of divalent Eu or closes it, and its volume can be 5% too small.", "r²SCAN can choose the wrong magnetic order in a metal."], "values": {"formation_energy_eV_per_atom": -0.881, "energy_above_hull_meV_per_atom": 0, "cohesive_energy_eV_per_atom": 4.49, "band_gap_eV": 0.0, "states_at_fermi_level_per_eV_per_atom": 0.43, "unenhanced_sommerfeld_coefficient_mJ_per_K2_per_mol_of_atoms": 1.02, "density_g_per_cm3": 8.04, "volume_Å3_per_atom": 18.08, "magnetic_order": "ferromagnetic", "kind_of_order_is_decided_in_this_method": true, "net_moment_μB_per_formula_unit": 7.06, "dimensions_of_bonding": 3, "is_polar": false, "nearest_neighbours_Å": {"Pd–Al": 2.55, "Eu–Al": 3.26}, "neighbours": {"Eu": "6 Al at 3.26 Å, 12 Pd at 3.44 Å and 2 Eu at 3.94 Å", "Pd": "4 Al at 2.55 Å, 4 Pd at 2.82 Å and 4 Eu at 3.44 Å", "Al": "6 Pd at 2.55 Å, 3 Al at 3.26 Å and 3 Eu at 3.26 Å"}, "lowest_mixture_of_other_formulas": [{"formula": "PdAl", "space_group": "P2_13", "share_of_atoms": 0.5, "formation_energy_eV_per_atom": -0.926, "structure_is_from": "the Materials Project"}, {"formula": "Eu2Pd3Al", "space_group": "R-3m", "share_of_atoms": 0.5, "formation_energy_eV_per_atom": -0.803, "structure_is_by_analogy": true}], "energy_above_that_mixture_meV_per_atom": -16}, "structure": {"cell": {"a": 5.642, "c": 3.935}, "sites": [["Eu", "1a", 0, 0, 0], ["Pd", "3g", 0.5, 0, 0.5], ["Al", "2c", "1/3", "2/3", 0]], "relaxed_in": "r²SCAN", "before_relaxation": {"source": "a calculated one from the Open Quantum Materials Database", "space_group": "P6/mmm", "cell": {"a": 5.649, "c": 3.952}, "sites": [["Eu", "1a", 0, 0, 0], ["Pd", "3g", 0.5, 0, 0.5], ["Al", "2c", "1/3", "2/3", 0]]}}, "notes_on_the_results": {"notes": ["The formation energy is relative to distorted bcc Eu (antiferromagnetic in r²SCAN), fcc Pd (ferromagnetic in r²SCAN, unlike the real metal; the moments lower that metal by about 10 meV per Pd atom) and fcc Al.", "The relaxed crystal is itself among the listed phases, one from OQMD."]}, "run_times": {"relaxation_and_ground_state": ["The learned potential PET-OMat, first guess at the structure, which DFT may not use (6 atoms): 9 s on 4 vCPUs (AMD EPYC).", "r²SCAN single point, 7 runs (spin-polarised): from 5 s (6 atoms, 96 k-points) to 14 s (6 atoms, 1,400 k-points) on 4 vCPUs (AMD EPYC), summing to 61 s.", "r²SCAN single point, 4 runs (spin-polarised): from 7 s (12 atoms, 240 k-points, light settings) to 45 s (12 atoms, 700 k-points) on 16 vCPUs, summing to 68 s.", "r²SCAN relaxation, 3 runs (spin-polarised): from 8 s (6 atoms, 1,053 k-points, 4 steps) to 14 s (6 atoms, 490 k-points, 5 steps) on 16 vCPUs, summing to 31 s.", "r²SCAN single point with band energies (6 atoms, 1,400 k-points, bands at 185 k-points, spin-polarised): 7 s on 16 vCPUs (AMD EPYC).", "Together these used 33 vCPU-minutes."]}}